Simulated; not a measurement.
{"formula": "C12H16N4O6S", "space_group": "P2_1", "property": "electric field gradients and quadrupole couplings", "method": {"name": "r²SCAN+rVV10", "program": "dft", "known_error": "In our tests on 74 crystals, 83 quadrupole couplings of various elements lay typically 10% from the measured ones, and within 25% four times in five, though small ones can be far off."}, "notes": ["The gradients are for atoms at rest. Vzz is the tensor's principal value of largest size. A coupling is the size of eQVzz/h, for the isotope's tabulated quadrupole moment Q (Stone, IAEA, INDC(NDS)-0833, 2021). A site's number counts its element's sites in the structure's order.", "Our tests had no ²H, and no ¹⁴N in a molecule. Where water or a CH₃, NH₃ or NH₄ group turns, a measured coupling is an average, and can be far smaller.", "The remaining notes are on the crystal's structure and ground state.", "In a crystal of molecules, the gap in r²SCAN+rVV10 was typically 35 to 45% narrower than by G₀W₀ in our tests."], "caution": "Some of these results are doubtful; see the notes after them.", "values": {"sites": {"C1": {"Vzz_1e21_V_per_m2": 3.01, "asymmetry": 0.49}, "C2": {"Vzz_1e21_V_per_m2": 3.7, "asymmetry": 0.41}, "C3": {"Vzz_1e21_V_per_m2": 3.41, "asymmetry": 0.24}, "C4": {"Vzz_1e21_V_per_m2": -1.88, "asymmetry": 0.48}, "C5": {"Vzz_1e21_V_per_m2": 3.24, "asymmetry": 0.48}, "C6": {"Vzz_1e21_V_per_m2": -1.99, "asymmetry": 0.11}, "C7": {"Vzz_1e21_V_per_m2": 3.91, "asymmetry": 0.23}, "C8": {"Vzz_1e21_V_per_m2": -2.83, "asymmetry": 0.77}, "C9": {"Vzz_1e21_V_per_m2": -3.72, "asymmetry": 0.77}, "C10": {"Vzz_1e21_V_per_m2": 4.04, "asymmetry": 0.15}, "C11": {"Vzz_1e21_V_per_m2": -0.91, "asymmetry": 0.69}, "C12": {"Vzz_1e21_V_per_m2": -2.91, "asymmetry": 0.11}, "H1": {"Vzz_1e21_V_per_m2": 2.74, "asymmetry": 0.04, "isotope": "2H", "quadrupole_coupling_size_MHz": 0.189, "highest_NQR_line_MHz": 0.144}, "H2": {"Vzz_1e21_V_per_m2": 3.11, "asymmetry": 0.19, "isotope": "2H", "quadrupole_coupling_size_MHz": 0.215, "highest_NQR_line_MHz": 0.171}, "H3": {"Vzz_1e21_V_per_m2": 3.16, "asymmetry": 0.16, "isotope": "2H", "quadrupole_coupling_size_MHz": 0.219, "highest_NQR_line_MHz": 0.173}, "H4": {"Vzz_1e21_V_per_m2": 2.59, "asymmetry": 0.08, "isotope": "2H", "quadrupole_coupling_size_MHz": 0.179, "highest_NQR_line_MHz": 0.138}, "H5": {"Vzz_1e21_V_per_m2": 3.62, "asymmetry": 0.14, "isotope": "2H", "quadrupole_coupling_size_MHz": 0.25, "highest_NQR_line_MHz": 0.196}, "H6": {"Vzz_1e21_V_per_m2": 2.67, "asymmetry": 0.06, "isotope": "2H", "quadrupole_coupling_size_MHz": 0.185, "highest_NQR_line_MHz": 0.141}, "H7": {"Vzz_1e21_V_per_m2": 2.72, "asymmetry": 0.07, "isotope": "2H", "quadrupole_coupling_size_MHz": 0.188, "highest_NQR_line_MHz": 0.144}, "H8": {"Vzz_1e21_V_per_m2": 2.61, "asymmetry": 0.06, "isotope": "2H", "quadrupole_coupling_size_MHz": 0.18, "highest_NQR_line_MHz": 0.138}, "H9": {"Vzz_1e21_V_per_m2": 2.69, "asymmetry": 0.07, "isotope": "2H", "quadrupole_coupling_size_MHz": 0.186, "highest_NQR_line_MHz": 0.143}, "H10": {"Vzz_1e21_V_per_m2": 2.69, "asymmetry": 0.02, "isotope": "2H", "quadrupole_coupling_size_MHz": 0.186, "highest_NQR_line_MHz": 0.14}, "H11": {"Vzz_1e21_V_per_m2": 2.44, "asymmetry": 0.06, "isotope": "2H", "quadrupole_coupling_size_MHz": 0.168, "highest_NQR_line_MHz": 0.129}, "H12": {"Vzz_1e21_V_per_m2": 2.58, "asymmetry": 0.06, "isotope": "2H", "quadrupole_coupling_size_MHz": 0.179, "highest_NQR_line_MHz": 0.137}, "H13": {"Vzz_1e21_V_per_m2": 3.57, "asymmetry": 0.12, "isotope": "2H", "quadrupole_coupling_size_MHz": 0.247, "highest_NQR_line_MHz": 0.193}, "H14": {"Vzz_1e21_V_per_m2": 2.59, "asymmetry": 0.07, "isotope": "2H", "quadrupole_coupling_size_MHz": 0.179, "highest_NQR_line_MHz": 0.137}, "H15": {"Vzz_1e21_V_per_m2": 2.71, "asymmetry": 0.11, "isotope": "2H", "quadrupole_coupling_size_MHz": 0.188, "highest_NQR_line_MHz": 0.146}, "H16": {"Vzz_1e21_V_per_m2": 3.56, "asymmetry": 0.12, "isotope": "2H", "quadrupole_coupling_size_MHz": 0.246, "highest_NQR_line_MHz": 0.192}, "O1": {"Vzz_1e21_V_per_m2": -16.2, "asymmetry": 0.91, "isotope": "17O", "quadrupole_coupling_size_MHz": 10.0, "highest_NQR_line_MHz": 2.68}, "O2": {"Vzz_1e21_V_per_m2": -16.8, "asymmetry": 0.9, "isotope": "17O", "quadrupole_coupling_size_MHz": 10.4, "highest_NQR_line_MHz": 2.8}, "O3": {"Vzz_1e21_V_per_m2": 16.2, "asymmetry": 0.9, "isotope": "17O", "quadrupole_coupling_size_MHz": 10.0, "highest_NQR_line_MHz": 2.7}, "O4": {"Vzz_1e21_V_per_m2": -13.3, "asymmetry": 0.54, "isotope": "17O", "quadrupole_coupling_size_MHz": 8.21, "highest_NQR_line_MHz": 2.34}, "O5": {"Vzz_1e21_V_per_m2": -18.4, "asymmetry": 0.95, "isotope": "17O", "quadrupole_coupling_size_MHz": 11.4, "highest_NQR_line_MHz": 3.03}, "O6": {"Vzz_1e21_V_per_m2": -13.3, "asymmetry": 0.85, "isotope": "17O", "quadrupole_coupling_size_MHz": 8.21, "highest_NQR_line_MHz": 2.23}, "N1": {"Vzz_1e21_V_per_m2": -6.54, "asymmetry": 0.67, "Vzz_axis": "at 56° to its shortest bond (to C)", "isotope": "14N", "quadrupole_coupling_size_MHz": 3.23, "highest_NQR_line_MHz": 2.97}, "N2": {"Vzz_1e21_V_per_m2": -6.4, "asymmetry": 0.14, "Vzz_axis": "at 88° to its shortest bond (to C)", "isotope": "14N", "quadrupole_coupling_size_MHz": 3.16, "highest_NQR_line_MHz": 2.48}, "N3": {"Vzz_1e21_V_per_m2": -5.81, "asymmetry": 0.21, "Vzz_axis": "at 88° to its shortest bond (to C)", "isotope": "14N", "quadrupole_coupling_size_MHz": 2.87, "highest_NQR_line_MHz": 2.3}, "N4": {"Vzz_1e21_V_per_m2": -7.68, "asymmetry": 0.14, "Vzz_axis": "at 49° to its shortest bond (to C)", "isotope": "14N", "quadrupole_coupling_size_MHz": 3.8, "highest_NQR_line_MHz": 2.98}, "S": {"Vzz_1e21_V_per_m2": -22.6, "asymmetry": 0.82, "isotope": "33S", "quadrupole_coupling_size_MHz": 37.9, "highest_NQR_line_MHz": 21.0}}}, "structure": {"cell": {"a": 4.865, "b": 21.516, "c": 6.654, "beta": 103.14}, "sites": [["C", "2a", 0.0121, 0, 0.3436], ["C", "2a", 0.0118, 0.2262, 0.1189], ["C", "2a", 0.0171, 0.5673, 0.7355], ["C", "2a", 0.0638, 0.3352, 0.0642], ["C", "2a", 0.0649, 0.7544, 0.6916], ["C", "2a", 0.2669, 0.3738, 0.8265], ["C", "2a", 0.2548, 0.5625, 0.122], ["C", "2a", 0.2911, 0.2619, 0.8708], ["C", "2a", 0.298, 0.4818, 0.6818], ["C", "2a", 0.2913, 0.5659, 0.9028], ["C", "2a", 0.3617, 0.3164, 0.7729], ["C", "2a", 0.495, 0.3825, 0.5788], ["H", "2a", 0.1111, 0.2512, 0.4422], ["H", "2a", 0.1495, 0.1263, 0.476], ["H", "2a", 0.0776, 0.0054, 0.6465], ["H", "2a", 0.1029, 0.9724, 0.2369], ["H", "2a", 0.142, 0.4733, 0.0996], ["H", "2a", 0.1632, 0.0802, 0.2009], ["H", "2a", 0.1672, 0.1895, 0.1629], ["H", "2a", 0.1731, 0.7083, 0.9914], ["H", "2a", 0.1512, 0.6048, 0.1586], ["H", "2a", 0.2528, 0.7337, 0.6569], ["H", "2a", 0.3785, 0.4977, 0.5492], ["H", "2a", 0.4197, 0.6069, 0.8873], ["H", "2a", 0.3537, 0.6408, 0.5122], ["H", "2a", 0.4627, 0.5589, 0.2276], ["H", "2a", 0.4132, 0.9064, 0.5328], ["H", "2a", 0.4814, 0.1817, 0.6214], ["O", "2a", 0.0411, 0.6087, 0.5745], ["O", "2a", 0.0783, 0.5121, 0.1503], ["O", "2a", 0.1797, 0.9919, 0.5421], ["O", "2a", 0.3457, 0.207, 0.8395], ["O", "2a", 0.4417, 0.5103, 0.8672], ["O", "2a", 0.4669, 0.161, 0.4885], ["N", "2a", 0.1275, 0.386, 0.9756], ["N", "2a", 0.1356, 0.2762, 0.0184], ["N", "2a", 0.3522, 0.4159, 0.6987], ["N", "2a", 0.507, 0.3228, 0.619], ["S", "2a", 0.1343, 0.8364, 0.7494]], "relaxed_in": "r²SCAN+rVV10", "starting_structure": "a measured one from the Crystallography Open Database"}, "ground_state": {"method": "r²SCAN+rVV10", "program": "dft", "energy_above_hull_meV_per_atom": 217, "magnetic_order": "none"}, "notes_on_the_results": {"notes": ["By Löwdin's projections, N1's p orbital along the axis of Vzz holds 1.55 electrons, and the two across it 1.21 each on average; N2's p orbital along the axis of Vzz holds 1.50 electrons, and the two across it 1.19 each on average; N4's p orbital along the axis of Vzz holds 1.58 electrons, and the two across it 1.17 each on average. These counts move charge from anions to cations, so they compare only between sites with like neighbours, and to about 0.03 electron. In our tests such counts followed large changes of a gradient, but not always those of about 10%.", "Where the asymmetry is near 1, Vzz's sign and axis say little.", "The remaining notes are on the crystal's structure and ground state.", "Its volume ends 7% smaller than in the measured structure from which it began. The calculation leaves out thermal and zero-point expansion."]}, "run_times": {"this_property": ["r²SCAN+rVV10 single point with electric field gradients (78 atoms, 56 k-points): 35 s on 16 vCPUs (AMD EPYC).", "r²SCAN+rVV10 single point (78 atoms, 56 k-points): 1.8 min on 16 vCPUs (Intel Xeon).", "Together these used 37 vCPU-minutes."]}}